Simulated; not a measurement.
{"material": "amorphous Si₆₃H₂₈C₉ at 2.246 g/cm³", "family": "covalent amorphous films", "design": {"base": "Si", "second": "C", "second_percent": 9, "third": "H", "third_percent": 28, "fourth": null, "fourth_percent": 0, "packing": 101}, "nominal_atomic_percent": {"C": 9.0, "H": 28.0, "Si": 63.0}, "method": "One cell of this glass, which learned potentials quenched from the melt and DFT then relaxed. One cell's values scatter about the glass's. Springs hindered gas molecules from forming while it was hot, and where there is Si they also hinder any O from bonding to C or H. The density is an input. So fast a quench leaves far more dangling bonds than a real film has, and the composition may really crystallise or unmix. VASP then calculated the cells in r²SCAN+rVV10 at one k-point, without spin. A cell counts as relaxed if no force is over 0.15 eV/Å. A learned potential proposes how the ions follow a strain or a field, and directions in which it slides are pinned. That can leave one cell's modulus a fifth too high. The moduli are Voigt's averages, an upper bound. Neighbours are counted within 0.4 Å of the sum of their covalent radii but not across four-membered rings, and their means are over the atoms other than hydrogen. The mean bond length averages each kind of bond's median, and leaves out bonds to hydrogen. The formation energy is from the elements' crystals and molecules, whose runs had their own cutoff and k-meshes, with no correction. The electrons' responses are plain r²SCAN's. The spectrum is of independent electrons on a finer mesh, with the empty bands raised by HSE06's shift. The index is at 633 nm, from ε∞ in a finite field, with that spectrum's dispersion. A defect's absorption can pull a cell's index below √ε∞.", "check_against_measurements": {"summary": "Against measurements on deposited films, at their measured densities, this method's mean error, and its root-mean-square error in a change, were: Young's modulus 15% high and 31% (9 cases, and 4 with no value); index 31% high and 76% (10 cases, and 7 with no value); dielectric constant κ 4% low and 23% (13 cases, and 1 with no value). Over amorphous materials of all sorts, they were 1% high and 2% for 50 bond lengths, and 1% high and 13% for 53 coordination numbers. The index did no better than predicting no change. No formation energy or thermal conductivity was compared.", "properties": {"Young's modulus": {"bar": "missed, with an error in a change of 31%, against a bar of 22% and 143% for predicting no change", "least_change_taken_as_resolved": "37%"}, "dielectric constant κ": {"bar": "missed, with an error in a change of 23%, against a bar of 15% and 40% for predicting no change", "least_change_taken_as_resolved": "27%"}, "mean bond length": {"bar": "missed, with an error in a change of 2.7% among films, against a bar of 2% and 22% for predicting no change", "least_change_taken_as_resolved": "4%"}, "mean coordination number": {"bar": "missed, with an error in a change of 13% (15% among films), against a bar of 10% and 69% for predicting no change", "least_change_taken_as_resolved": "17%"}}, "failed": {"refractive index": "an error in a change of 76%, against a bar of 3.5% and 18% for predicting no change"}}, "caution": "Some of these results are doubtful; see the notes after them.", "atoms_in_the_cell": {"C": 11, "H": 34, "Si": 77}, "density_g_per_cm3": 2.246, "youngs_modulus_gpa": 95.254, "mean_coordination": 4.057, "mean_bond_length_angstrom": 2.289, "formation_energy_ev_per_atom": 0.198, "pressure_gpa": 3.249, "bulk_modulus_gpa": 69.887, "shear_modulus_gpa": 37.418, "hse06_gap_between_levels_at_gamma_ev": 0.369, "failures": ["It gave no response to a field. Its gap in r²SCAN is under 0.25 eV, which is too narrow for a finite field."], "structure_from_the_learned_potential": {"cubic_cell_side_angstrom": 11.986, "positions_angstrom": {"C": [[0.671, 8.565, 7.025], [8.191, 10.896, 0.299], [10.785, 10.154, 5.267], [8.854, 11.237, 1.612], [6.917, 9.613, 4.24], [9.029, 6.099, 3.463], [8.792, 6.911, 4.735], [9.854, 8.14, 0.858], [7.229, 8.884, 2.963], [0.501, 8.143, 3.778], [11.478, 11.113, 4.312]], "H": [[8.579, 6.617, 2.617], [5.842, 9.671, 4.393], [8.475, 5.156, 3.543], [9.747, 10.012, 4.94], [7.26, 7.094, 0.305], [8.804, 8.118, 1.123], [7.318, 10.627, 4.24], [10.687, 1.3, 2.024], [10.463, 5.774, 6.679], [10.711, 10.607, 6.264], [11.466, 10.719, 3.295], [4.708, 8.009, 2.454], [6.738, 9.353, 2.113], [9.641, 10.533, 1.875], [10.929, 0.076, 4.249], [8.134, 11.24, 2.424], [11.902, 8.734, 3.067], [11.559, 10.303, 8.858], [9.308, 0.238, 1.585], [7.321, 9.121, 5.124], [10.066, 9.106, 0.408], [7.449, 7.052, 10.212], [8.74, 3.309, 6.209], [8.918, 10.789, 11.48], [11.826, 11.272, 1.579], [6.892, 7.85, 3.006], [7.484, 11.675, 0.0], [4.562, 5.737, 4.188], [1.341, 8.952, 1.023], [10.446, 8.047, 1.767], [1.491, 8.619, 3.759], [8.296, 8.889, 2.765], [7.638, 9.96, 0.352], [8.662, 7.952, 4.459]], "Si": [[0.905, 1.494, 6.281], [6.015, 2.888, 5.108], [10.814, 1.584, 7.537], [0.737, 4.948, 7.852], [5.9, 5.088, 4.324], [0.548, 3.471, 0.543], [4.513, 5.073, 7.309], [2.201, 6.682, 1.06], [5.705, 11.534, 6.436], [6.829, 7.646, 7.506], [0.321, 11.594, 0.214], [1.821, 6.196, 10.776], [3.71, 8.79, 5.741], [2.957, 2.112, 7.431], [2.562, 0.356, 0.873], [11.664, 8.479, 5.443], [11.509, 8.857, 8.475], [9.19, 8.372, 7.987], [4.185, 10.771, 1.645], [7.313, 6.281, 5.686], [2.429, 11.057, 8.644], [9.087, 4.752, 8.987], [0.523, 3.826, 5.788], [10.593, 1.024, 11.211], [9.511, 0.423, 9.216], [10.82, 3.34, 4.239], [1.287, 11.545, 4.745], [3.802, 3.604, 10.617], [6.091, 3.249, 7.401], [6.102, 6.183, 0.464], [2.822, 3.21, 3.546], [0.069, 7.664, 10.425], [4.195, 1.418, 11.433], [1.872, 9.962, 6.668], [4.364, 7.593, 1.063], [3.248, 6.449, 5.858], [10.567, 4.736, 0.621], [2.64, 4.454, 0.46], [9.246, 1.866, 5.51], [7.281, 1.63, 8.982], [6.09, 10.057, 9.65], [7.962, 4.496, 7.013], [6.412, 4.698, 2.146], [4.342, 0.002, 4.655], [5.566, 0.331, 9.906], [4.762, 9.506, 11.693], [4.266, 0.327, 8.055], [10.632, 5.28, 2.904], [11.792, 2.198, 2.442], [5.684, 0.241, 2.828], [3.196, 7.441, 9.355], [2.805, 4.1, 8.547], [5.571, 1.895, 1.239], [0.73, 6.448, 3.005], [7.528, 1.572, 3.835], [5.816, 4.856, 10.56], [10.263, 6.832, 11.582], [3.839, 2.143, 5.259], [2.87, 9.536, 10.352], [8.284, 10.537, 8.536], [1.72, 7.077, 7.501], [3.147, 10.174, 3.835], [0.948, 9.424, 11.628], [7.676, 2.761, 1.81], [1.135, 1.037, 8.753], [1.931, 5.11, 4.456], [0.218, 2.451, 10.419], [5.396, 9.434, 7.34], [7.752, 3.481, 10.344], [7.81, 0.339, 6.962], [1.775, 1.206, 2.951], [11.093, 3.649, 8.803], [5.332, 6.496, 8.912], [9.209, 2.866, 0.1], [10.028, 7.074, 6.094], [8.854, 6.91, 9.776], [4.314, 3.698, 1.92]]}}, "structure_relaxed_by_dft": {"cubic_cell_side_angstrom": 11.986, "positions_angstrom": {"C": [[0.682, 8.582, 6.932], [8.234, 10.926, 0.404], [10.729, 10.118, 5.195], [8.928, 11.179, 1.726], [6.93, 9.604, 4.224], [9.02, 6.133, 3.4], [8.753, 6.884, 4.711], [9.918, 8.183, 0.86], [7.145, 8.829, 2.95], [0.502, 8.128, 3.707], [11.438, 11.127, 4.298]], "H": [[8.632, 6.719, 2.564], [5.863, 9.761, 4.378], [8.415, 5.213, 3.393], [9.708, 9.941, 4.821], [7.274, 7.064, 0.366], [8.85, 8.233, 1.059], [7.419, 10.581, 4.209], [10.647, 1.433, 2.011], [10.472, 5.761, 6.625], [10.598, 10.532, 6.207], [11.455, 10.76, 3.267], [4.566, 7.917, 2.419], [6.643, 9.32, 2.112], [9.639, 10.393, 1.982], [10.878, 0.091, 4.247], [8.21, 11.247, 2.542], [11.962, 8.768, 2.984], [11.645, 10.41, 8.73], [9.48, 0.135, 1.714], [7.292, 9.089, 5.118], [10.23, 9.142, 0.441], [7.477, 7.146, 10.234], [8.768, 3.341, 6.276], [8.949, 10.79, 11.572], [11.869, 11.265, 1.638], [6.739, 7.817, 3.026], [7.585, 11.766, 0.126], [4.534, 5.728, 4.089], [1.37, 9.045, 1.032], [10.45, 8.034, 1.803], [1.511, 8.562, 3.744], [8.202, 8.762, 2.704], [7.612, 10.028, 0.426], [8.569, 7.929, 4.472]], "Si": [[0.855, 1.521, 6.286], [5.938, 2.886, 5.205], [10.763, 1.608, 7.589], [0.731, 4.991, 7.915], [5.842, 5.052, 4.32], [0.616, 3.46, 0.564], [4.504, 5.08, 7.298], [2.145, 6.567, 0.927], [5.682, 11.497, 6.434], [6.804, 7.614, 7.47], [0.352, 11.618, 0.273], [1.679, 6.138, 10.609], [3.739, 8.757, 5.678], [2.945, 2.13, 7.461], [2.598, 0.365, 0.894], [11.647, 8.462, 5.364], [11.548, 8.946, 8.415], [9.222, 8.355, 7.961], [4.248, 10.749, 1.659], [7.282, 6.222, 5.667], [2.458, 11.04, 8.601], [9.078, 4.77, 9.012], [0.5, 3.872, 5.831], [10.648, 1.029, 11.241], [9.504, 0.412, 9.299], [10.811, 3.385, 4.288], [1.263, 11.549, 4.747], [3.796, 3.65, 10.619], [6.048, 3.223, 7.505], [6.096, 6.16, 0.476], [2.788, 3.194, 3.578], [0.077, 7.778, 10.385], [4.205, 1.447, 11.424], [1.916, 9.976, 6.588], [4.29, 7.532, 1.0], [3.236, 6.43, 5.825], [10.628, 4.747, 0.603], [2.746, 4.369, 0.563], [9.199, 1.854, 5.57], [7.357, 1.596, 9.042], [6.082, 10.069, 9.656], [7.912, 4.483, 7.053], [6.426, 4.664, 2.156], [4.295, 11.938, 4.685], [5.585, 0.342, 9.918], [4.758, 9.487, 11.688], [4.288, 0.366, 8.058], [10.627, 5.281, 2.891], [11.795, 2.26, 2.475], [5.669, 0.288, 2.88], [3.152, 7.433, 9.331], [2.787, 4.128, 8.56], [5.62, 1.847, 1.204], [0.729, 6.432, 2.928], [7.496, 1.597, 3.877], [5.827, 4.862, 10.546], [10.311, 6.868, 11.569], [3.777, 2.087, 5.274], [2.898, 9.548, 10.315], [8.302, 10.514, 8.547], [1.71, 7.093, 7.454], [3.15, 10.13, 3.79], [1.002, 9.48, 11.627], [7.706, 2.736, 1.812], [1.189, 1.045, 8.734], [1.896, 5.119, 4.434], [0.256, 2.478, 10.432], [5.365, 9.408, 7.363], [7.754, 3.478, 10.368], [7.762, 0.327, 6.982], [1.751, 1.208, 2.956], [11.089, 3.673, 8.827], [5.316, 6.511, 8.907], [9.261, 2.871, 0.107], [10.016, 7.061, 6.062], [8.87, 6.939, 9.78], [4.357, 3.578, 2.01]]}}, "notes_on_the_results": {"known_limit": "A later test found that the cells of amorphous Si₆₃H₂₈C₉ at 2.246 g/cm³ (a packing of 101) have partly unmixed. On average, Si is 93% of the atoms in a cell's richer half and 42% in the other, where a random mix would give about 70% and 56%. The means over the cells may therefore depend on their size, and needn't be a uniform film's. "}, "run_times": ["melt and quenches on learned NEPs in LAMMPS, and an anneal on PET-MAD-S 1.6, 6 runs (121 to 122 atoms): 3,312 to 3,538 s each on 4 vCPUs (Intel Xeon).", "r²SCAN+rVV10 relaxation in VASP, 6 runs (121 to 122 atoms): 585 to 937 s each on 16 vCPUs (AMD EPYC, Intel Xeon).", "r²SCAN response to a field in VASP, 2 runs (122 atoms): 3,544 to 4,075 s each on 16 vCPUs (AMD EPYC).", "r²SCAN+rVV10 force constants in VASP, 2 runs (122 atoms): 687 to 867 s each on 16 vCPUs (AMD EPYC).", "r²SCAN+rVV10 elastic constants in VASP, 6 runs (121 to 122 atoms): 904 to 1,524 s each on 16 vCPUs (AMD EPYC).", "HSE06 levels in VASP, 4 runs (121 to 122 atoms): 118 to 183 s each on 16 vCPUs (AMD EPYC).", "r²SCAN optical spectrum in VASP, 4 runs (121 to 122 atoms): 515 to 1,234 s each on 16 vCPUs (AMD EPYC, Intel Xeon).", "r²SCAN response to a field in VASP, with no result, 2 runs: 64 to 84 s each on 16 vCPUs (AMD EPYC, Intel Xeon)."]}